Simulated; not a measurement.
{"formula": "Rb4LiI5", "space_group": "R-3m", "property": "refractive index and optical absorption", "method": {"name": "r²SCAN+rVV10 by independent particles, moved to HSE06's gap, without excitons, local fields, phonons or spin–orbit coupling", "program": "dft", "known_error": "In our tests on 54 crystals with direct gaps over 1.2 eV, it missed the refractive index measured below the gap by 3% on average, while Abbe numbers were about a quarter too high, and absorption near the edge was often only half the measured."}, "notes": ["If p, d or f levels of I form a band edge, spin–orbit coupling mixes them, which can shrink the spread between polarisations.", "The onsets rest on HSE06's gap, which is too narrow in such halides, and leave out excitons, which lower a real edge and so take back part of that error. In our tests on five, that gap lay from 1.5 eV under the measured edge of absorption to 0.3 above it.", "The remaining notes are on the crystal's structure and ground state.", "The gap of a halide in r²SCAN+rVV10 is typically 25 to 35% too narrow, by our tests.", "With spin–orbit coupling a gap in r²SCAN+rVV10 is usually too narrow, so it needn't be nearer the real one than the gap without."], "caution": "Some of these results are doubtful; see the notes after them.", "structure": {"cell": {"a": 4.908, "c": 63.019}, "sites": [["Rb", "6c", 0, 0, 0.2022], ["Rb", "6c", 0, 0, 0.3935], ["Li", "3a", 0, 0, 0], ["I", "3b", 0, 0, 0.5], ["I", "6c", 0, 0, 0.0956], ["I", "6c", 0, 0, 0.3089]], "relaxed_in": "r²SCAN+rVV10", "starting_structure": "a calculated one from the Alexandria database"}, "values": {"refractive_index_at_long_wavelengths": 1.75, "electronic_permittivity": 3.07, "refractive_index_at_589_nm": 1.79, "refractive_index_at_589_nm_by_polarisation": {"across c": 1.79, "along c": 1.8}, "birefringence_at_long_wavelengths": 0.007, "birefringence_at_589_nm": 0.007, "abbe_number": 26, "onset_of_direct_absorption_at_1_per_μm_eV": 4.79, "onset_above_band_gap_eV": 0.08, "onset_of_direct_absorption_at_10_per_μm_eV": 5.62, "direct_absorption_at_589_nm_per_μm": 0, "efficiency_of_an_ideal_solar_cell_0.5_μm_thick_by_direct_absorption_percent": 0.0}, "ground_state": {"method": "r²SCAN+rVV10", "program": "dft", "energy_above_hull_meV_per_atom": 42, "magnetic_order": "none"}, "notes_on_the_results": {"notes": ["Every transition is moved up by 0.46 eV, which makes the least direct gap 4.74 eV, as in HSE06. The band gap in HSE06 is 4.71 eV, and without phonons nothing is absorbed between the two.", "The transition across r²SCAN+rVV10's least direct gap, at Γ, is allowed: its Kane energy 2|p|²/m is 2.49 eV, as a mean over polarisations (0.00 across c and 7.5 along c). Another strong transition lies only 0.07 eV higher, and isn't counted.", "Some polarisation reaches 1 per μm at 4.74 eV, and at 4.83 eV all of them do, a spread of 0.08 eV. By axis, it is first reached at 4.83 eV across c and 4.74 eV along c.", "Up to 12 eV, the mean ε₂, smoothed by 0.1 eV, has peaks of 5.1 at 7.0 eV and 5.1 at 8.9 eV.", "Spin–orbit coupling, which is left out, narrows the least direct gap by 0.32 eV, and may move the onsets by as much."]}, "run_times": {"this_property": ["HSE06 single point with band energies (10 atoms, 16 k-points, bands at 4 k-points): 30 s on 16 vCPUs (Intel Xeon).", "r²SCAN+rVV10 single point with independent-particle optics (10 atoms, 49 k-points, 135 bands, k·p interpolation between the k-points): 88 s on 4 vCPUs (Intel Xeon).", "r²SCAN+rVV10 single point with independent-particle optics (10 atoms, 49 k-points, 1 k-point for the optics, 33 empty bands): 61 s on 4 vCPUs (Intel Xeon).", "Together these used 18 vCPU-minutes."]}}